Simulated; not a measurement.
{"formula": "SrAgAlF6", "space_group": "P-31c", "property": "orbital make-up of the electronic states", "method": {"name": "r²SCAN, with Löwdin's projections of the states", "program": "our DFT code", "known_error": "In our tests on 61 crystals, our DFT code and VASP agreed within 0.05 eV on a centre and 1 point on a share nine times in ten, but another choice of orbitals often changes a share by 10 to 60% of itself, and typically moves a centre by 0.1 eV, or by 0.3 for an early metal's d and 0.7 for a metal's p."}, "notes": ["Our DFT code projects the states on free atoms' orbitals, made orthogonal by Löwdin's method, and our own script averages over energy, so counts and shares are approximate.", "A shell's centre is the mean energy of the middle 80% of its filled states, over all its element's atoms, and its marks are the means around their 10% and 90% points. Its count includes its share of the bonds, so a formally empty shell has one too.", "What a shell has below the lowest energy that is counted, as in the 2s bands of N, O and F, is left out, so its count can be short.", "Energies are from the valence-band top, and states are counted down to −12 eV. A shell may have gaps between its marks, so its centre is a mean and needn't be a level. Weight in a distant band can pull a mark far out, and the centre too.", "The shares of the highest filled and the lowest empty state are means over any states that are degenerate with them. Those within 0.3 eV can differ, since a flatter band nearby can outweigh that state.", "The empty d shell of Sr is projected on for the shares, and not for the counts.", "The d shell of Sr is wide enough to take in part of the neighbours' states, so its weight in the filled states can be too high.", "The remaining notes are on the crystal's structure and ground state.", "r²SCAN puts Cu's and Ag's filled d levels too high, so such a compound's gap is typically 1 to 2 eV too narrow, and can close."], "caution": "Some of these results are doubtful; see the notes after them.", "structure": {"cell": {"a": 5.661, "c": 9.487}, "sites": [["Ag", "2c", "1/3", "2/3", 0.25], ["Sr", "2b", 0, 0, 0], ["Al", "2d", "2/3", "1/3", 0.25], ["F", "12i", 0.0791, 0.3972, 0.6395]], "relaxed_in": "r²SCAN", "starting_structure": "a calculated one from the Open Quantum Materials Database"}, "values": {"filled_shells": {"Ag 4d": {"electrons_per_atom": 10.0, "centre_eV": -0.62, "lower_mark_eV": -2.4, "upper_mark_eV": 0.0}, "Al 3p": {"electrons_per_atom": 0.5, "centre_eV": -5.27, "lower_mark_eV": -5.5, "upper_mark_eV": -4.0}, "F 2p": {"electrons_per_atom": 5.7, "centre_eV": -3.99, "lower_mark_eV": -5.6, "upper_mark_eV": -2.7}}, "shares_within_0.3_eV_of_the_valence_band_top_percent": {"Ag 4d": 81, "F 2p": 17, "the rest": 1}, "shares_within_0.3_eV_of_the_conduction_band_bottom_percent": {"F 2p": 4, "Al 3p": 1, "the rest": 94}, "shares_of_the_highest_filled_state_percent": {"Ag 4d": 80, "F 2p": 19, "the rest": 1}, "shares_of_the_lowest_empty_state_percent": {"F 2p": 3, "the rest": 97}}, "ground_state": {"method": "r²SCAN", "program": "our DFT code", "energy_above_hull_meV_per_atom": 45, "magnetic_order": "none"}, "notes_on_the_results": {"notes": ["The rest of the states lies in shells that aren't named, such as most elements' outer s, or in no orbital, as between the atoms. At the conduction-band bottom it is so large that the named shells are a poor description. Most metals' empty p shells aren't projected on, so their neighbours' counts and shares take in part of that weight."]}, "run_times": {"this_property": ["Our DFT code, r²SCAN single point with density of states, 2 runs (18 atoms, 75 k-points, 864-point k-mesh for the density of states): 14 to 18 s each on 16 vCPUs (AMD EPYC).", "Of these, the runs added for the analysis of the shells (methods run: r²SCAN) used 4.8 vCPU-minutes.", "Of these, the runs added for the analysis of the band edges (methods run: r²SCAN) used 3.7 vCPU-minutes.", "A calculation may also rest on runs that weren't added for it."]}}